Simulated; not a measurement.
{"formula": "PtAgBi2", "space_group": "P-3m1", "property": "relaxed structure and formation energy", "method": {"name": "r²SCAN+rVV10", "program": "dft", "known_error": "On compounds with a large volume per atom in our tests, it missed measured formation enthalpies by 0.06 eV per atom and volumes by 1.7% on average. Its competing phases and elements may have used any of our builds. Put on one zero, their energies agreed within 0.13 meV per atom in nine of ten, but about one magnetic run in fifty ended in another state."}, "notes": ["A learned potential took the relaxation's first steps, and DFT finished it. No distortion of lower symmetry was looked for, except any that an order of spins or orbitals brings, so the crystal may be unstable against one.", "The values with spin–orbit coupling rest on a further run, with no atom moved. All the others leave it out. In our tests on four compounds of Pb, formation energies lay 0.12 eV per atom below measured enthalpies on average without the coupling, and 0.03 below with it.", "The hull is built from a list of measured and predicted phases of these elements, in the same method. Most of those were relaxed by a learned potential and then loosely by DFT, which in a few left the potential's cell as it was.", "In our tests the cohesive energies of 22 transition metals missed by 0.4 eV per atom on average, and a compound carries its elements' errors in proportion.", "Without spin–orbit coupling, which lowers free atoms of Tl, Pb, Bi and Po, the cohesive energy is too high.", "The states at the Fermi level are averaged over about 0.1 eV.", "The formation energy is relative to fcc Pt, fcc Ag and rhombohedral Bi.", "Our list of phases has no other structure of this formula, so none was compared."], "values": {"formation_energy_eV_per_atom": -0.139, "energy_above_hull_meV_per_atom": 67, "cohesive_energy_eV_per_atom": 3.74, "band_gap_eV": 0.0, "states_at_fermi_level_per_eV_per_atom": 0.34, "unenhanced_sommerfeld_coefficient_mJ_per_K2_per_mol_of_atoms": 0.8, "density_g_per_cm3": 12.41, "volume_Å3_per_atom": 24.11, "magnetic_order": "none", "formation_energy_with_spin_orbit_eV_per_atom": -0.07, "band_gap_with_spin_orbit_eV": 0.0, "states_at_fermi_level_with_spin_orbit_per_eV_per_atom": 0.39, "dimensions_of_bonding": 3, "is_polar": false, "nearest_neighbours_Å": {"Pt–Ag": 2.83, "Pt–Bi": 2.84}, "neighbours": {"Pt": "2 Ag at 2.83 Å and 6 Bi at 2.84 Å", "Ag": "2 Pt at 2.83 Å and 6 Bi at 3.02 Å", "Bi": "3 Pt at 2.84 Å and 3 Ag at 3.02 Å"}, "shortest_distances_of_other_pairs_Å": {"Bi–Bi": 3.55}, "lowest_mixture_of_other_formulas": [{"formula": "PtBi2", "space_group": "Pbca", "share_of_atoms": 0.75, "formation_energy_eV_per_atom": -0.274, "structure_is_from": "the Materials Project"}, {"formula": "Ag", "share_of_atoms": 0.25}], "energy_above_that_mixture_meV_per_atom": 67}, "structure": {"cell": {"a": 4.433, "c": 5.667}, "sites": [["Pt", "1a", 0, 0, 0], ["Ag", "1b", 0, 0, 0.5], ["Bi", "2d", "1/3", "2/3", 0.2166]], "relaxed_in": "r²SCAN+rVV10", "before_relaxation": {"source": "a calculated one, made by putting other elements into a structure from the Materials Project or the Crystallography Open Database and relaxing it with the learned potential PET-OMat", "space_group": "P-3m1", "cell": {"a": 4.515, "c": 5.731}, "sites": [["Pt", "1a", 0, 0, 0], ["Ag", "1b", 0, 0, 0.5], ["Bi", "2d", "1/3", "2/3", 0.2117]]}}, "notes_on_the_results": {"notes": ["No lower state came from starting with parallel spins."]}, "run_times": {"relaxation_and_ground_state": ["The learned potential PET-MAD, first guess at the structure, which DFT may not use (4 atoms): 12 s on 4 vCPUs (Intel Xeon).", "r²SCAN+rVV10 single point, 4 runs (4 atoms): from 7 s (384 k-points, spin-polarised, light settings) to 9 s (100 k-points, spin-polarised) on 4 vCPUs, summing to 30 s.", "r²SCAN+rVV10 relaxation, 2 runs (4 atoms, 5 steps): 19 s (525 k-points) and 21 s (2,304 k-points) on 4 vCPUs.", "r²SCAN+rVV10 single point with band energies (4 atoms, 525 k-points, bands at 231 k-points): 8 s on 4 vCPUs (AMD EPYC 9R45).", "r²SCAN+rVV10 single point with density of states (4 atoms, 1,690 k-points): 9 s on 4 vCPUs (Intel Xeon 6975P-C).", "r²SCAN+rVV10+SOC single point with density of states (4 atoms, 1,690 k-points): 11 s on 16 vCPUs (AMD EPYC).", "Together these used 9.5 vCPU-minutes."]}}